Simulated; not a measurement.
{"formula": "GaRhF6", "space_group": "R-3", "property": "electronic permittivity and Born charges", "method": {"name": "HSE06 perturbation theory, with the ions held, on the structure from r²SCAN", "program": "dft", "known_error": "In our tests of HSE06 on 19 crystals without moments, the electronic permittivity was typically 2% from the measured one, and at worst 35% too low."}, "notes": ["The indices and the reflectance, at normal incidence, hold well below the gap and above the vibrations, and the polarisability is by Clausius and Mossotti's relation. A single permittivity is a mean over directions, and the single index and the reflectance follow from the mean electronic permittivity. The principal indices are listed lowest first, and the birefringence is their spread.", "Tensors have x along a and y in the plane of a and b, and a Born tensor is that of the atom at its site's listed position, with a row for each direction of the field.", "The structure's stability wasn't tested in HSE06.", "The remaining notes are on the crystal's structure and ground state.", "In our tests on compounds of Rh, Ir, Pd, Pt or Au with oxygen or a halogen, the gap in r²SCAN was typically 30 to 50% narrower than HSE06's, which may itself be too wide."], "structure": {"cell": {"a": 4.899, "c": 13.388}, "sites": [["Ga", "3a", 0, 0, 0], ["Rh", "3b", 0, 0, 0.5], ["F", "18f", 0.009, 0.3591, 0.7478]], "relaxed_in": "r²SCAN", "starting_structure": "a calculated one, made by putting other elements into a structure from the Materials Project or the Crystallography Open Database and relaxing it with the learned potential PET-OMat"}, "values": {"electronic_permittivity": 2.68, "refractive_index": 1.64, "principal_refractive_indices": [1.629, 1.629, 1.655], "birefringence": 0.027, "reflectance_below_the_gap": 0.058, "electronic_polarisability_Å3_per_formula_unit": 7.95, "electronic_permittivity_tensor": [[2.65, 0, 0], [0, 2.65, 0], [0, 0, 2.74]], "born_charges_e": [{"site": "Ga", "mean": 3.61, "tensor": [[3.48, 0.68, 0], [-0.68, 3.48, 0], [0, 0, 3.86]]}, {"site": "Rh", "mean": 2.98, "tensor": [[2.95, -0.26, 0], [0.26, 2.95, 0], [0, 0, 3.04]]}, {"site": "F", "mean": -1.1, "tensor": [[-1.38, -0.39, 0.72], [-0.25, -0.76, 0.3], [0.7, 0.34, -1.15]]}]}, "ground_state": {"method": "r²SCAN", "program": "dft", "energy_above_hull_meV_per_atom": 25, "magnetic_order": "none"}, "run_times": {"this_property": ["HSE06 single point (8 atoms, 4×4×4 k-mesh): 17 s on 16 vCPUs (Intel Xeon).", "HSE06 DFPT permittivity and Born charges with their ground state (8 atoms, 4×4×4 k-mesh, further k-points of its own for the field's response): 43 s on 16 vCPUs (Intel Xeon).", "Together these used 16 vCPU-minutes."]}}